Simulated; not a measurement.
{"formula": "Cd2Ru(CN)6", "space_group": "P-31m", "property": "effective masses", "method": {"name": "r²SCAN without spin–orbit coupling or phonons, as the bare bands' conductivity masses, averaged over each edge's carriers at 300 K", "program": "The DFT code and BoltzTraP2 26.3.1", "known_error": "We have no test on the edges of a gap that may lie between d levels, whose masses depend strongly on the functional."}, "notes": ["A carrier's mass is the harmonic mean over directions.", "The distance to the next band is the least at one k-point, among the states within 0.1 eV of the edge.", "The remaining notes are on the crystal's structure and ground state.", "The gap in r²SCAN is typically 20 to 30% too narrow, by our tests."], "structure": {"cell": {"a": 6.355, "c": 6.623}, "sites": [["Cd", "2c", "1/3", "2/3", 0], ["Ru", "1b", 0, 0, 0.5], ["C", "6k", 0.2494, 0, 0.3155], ["N", "6k", 0.3846, 0, 0.1949]], "relaxed_in": "r²SCAN", "starting_structure": "a calculated one from the Open Quantum Materials Database"}, "values": {"electron_mass_mₑ": 0.85, "electron_masses_by_direction_mₑ": {"in the ab plane": 0.85, "along c": 0.84}, "electron_density_of_states_mass_mₑ": 0.81, "effective_density_of_conduction_states_at_300_K_per_cm3": 1.8e+19, "conduction_bottom_at": "Γ", "distance_to_the_next_conduction_band_eV": 1.65, "hole_mass_mₑ": 1.8, "hole_masses_by_direction_mₑ": {"in the ab plane": 2.1, "along c": 1.4}, "hole_density_of_states_mass_mₑ": 3.8, "effective_density_of_valence_states_at_300_K_per_cm3": 1.9e+20, "valence_top_at": "Γ", "distance_to_the_next_valence_band_eV": 0.0}, "ground_state": {"method": "r²SCAN", "program": "dft", "energy_above_hull_meV_per_atom": 133, "magnetic_order": "none"}, "notes_on_the_results": {"notes": ["Two bands meet at the valence top."]}, "run_times": {"this_property": ["r²SCAN single point with band energies (15 atoms, 4×4×4 k-mesh, bands at 44 k-points): 10 s on 4 vCPUs (AMD EPYC).", "r²SCAN single point with band energies, 4 runs (15 atoms, 4×4×4 k-mesh): from 9 s (bands at 180 k-points) to 13 s (bands at 320 k-points) on 16 vCPUs (AMD EPYC), summing to 43 s.", "BoltzTraP2, band interpolation and Boltzmann transport (15 atoms, 4 bands, 365 irreducible k-points): 5 s on 4 vCPUs (Intel Xeon).", "Together these used 12 vCPU-minutes."]}}